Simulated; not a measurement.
{"material": "amorphous SiO₂/largely crystalline HfO₂ with an oxide layer of 75% Th and 25% Ba", "family": "dipole layers between amorphous silica and largely crystalline hafnia", "design": {"dopant": "Th", "codopant": "Ba", "share": 25}, "added_cations_1e14_per_cm2": {"Ba": 1.81, "Th": 5.44}, "method": "Learned potentials made this structure. NEP89 quenched the two films, and PET-MAD relaxed them, and then, with every mass set to 25 u, melted the middle of the stack at 5000 K, held it at 3200 K for 4.5 ps, cooled it to 1400 K in 9 ps and then to 100 K, and relaxed it. r²SCAN at 500 eV (PAW, Γ point, dipole correction) then relaxed it for up to 12 steps, towards 0.12 eV/Å. Atoms tagged 0 stayed where the potentials put them, and those tagged 2 moved as one body. The undoped stacks' and crystalline oxides' values were calculated beforehand in the DFT code, with the same PAW files. A threshold shift is the vacuum step of a blank, which is the same stack with a layer of HfO₂, less this stack's.", "check_against_measurements": "This method missed its check: for six elements, differences between mean shifts were 0.32 V off, where 0.25 was allowed and predicting no change gives 0.44. That supports a large change's direction, and not its size. The other quantities are unchecked. No measured shift was compared for Ba. No measured shift was compared for Th.", "limits": "There is no silicon channel, gate metal or fixed charge, and the layer was put at the interface by hand. The potentials have no explicit long-range electrostatics. PET-MAD's energies favour large dipoles more than r²SCAN's do, so it probably exaggerates differences between layers. The slab's free faces can set its gap. The melt's height is fixed by an assumed volume for each oxide, which the added thickness mostly repeats.", "note": "This is one small glass. Its step scatters from glass to glass by 0.6 to 1.2 V, depending on the layer, so only the mean of many is a prediction. A state's shares are as the DFT code divides it among the atoms, and another division would give other shares.", "zero_of_the_shifts": "The blank only adds HfO₂ to HfO₂, which should shift nothing, yet its vacuum step lies 0.26 ± 0.05 V from that of the stack with no layer, for an unknown cause. So the zero of these shifts is unsure by about that much, and those from the blank were mostly more negative than the measured ones.", "threshold_shift_of_all_cells_V": {"mean": -0.793, "standard_error": 0.072, "cells": 128, "mean_from_the_stack_with_no_layer": -0.529}, "r2SCAN": {"vacuum_step_hafnia_less_silica_eV": 0.536, "slab_gap_eV": 3.173, "highest_filled_state_shares": {"O": 0.96, "Si": 0.0, "Hf": 0.04, "Th": 0.0, "Ba": 0.0}, "lowest_empty_state_shares": {"O": 0.46, "Si": 0.02, "Hf": 0.35, "Th": 0.1, "Ba": 0.07}, "threshold_shift_V": -2.176, "largest_force_left_eV_per_angstrom": 0.111, "dopants": {"Ba": {"effective_coordination_number": 4.7, "oxygen_bond_angstrom": 2.665, "share_of_its_oxygens_on_Si": 0.67, "share_of_its_oxygens_on_Hf": 0.33}, "Th": {"effective_coordination_number": 6.05, "oxygen_bond_angstrom": 2.358, "share_of_its_oxygens_on_Si": 0.33, "share_of_its_oxygens_on_Hf": 0.59}}, "Si_O_Si_bridges": 42, "oxygens_on_one_Si": 12, "O_O_bonds": 0}, "HSE06_on_that_structure": {"vacuum_step_hafnia_less_silica_eV": 0.497, "slab_gap_eV": 4.216}, "structure_from_the_learned_potentials": {"cell_angstrom": [10.5, 10.5, 30.0], "elements": "O O Si O Si O Si O O O O Si O Si O O Si O O O O O O Si O O O O Si O O O Si Si Si O O Si O O Si O Si O O Si Si O O Si O Si Si O Si Si O O O O O O O O O O O Si O O Si Si O O Hf Hf O O O Hf Hf O O O O Hf Hf O Hf O Hf Hf O O O O O O O Hf Hf O O O O O O O O O Hf Hf O O O Hf Hf O O Hf O Hf O O O O Hf O Hf Hf O Hf Hf O O O O O Hf O Hf O O O O O O O Th Th O Th O O Th Ba O O Th O Ba O O O O Th", "tags": "0000110011101101010100000011000010000101101100111010111101000110010010101112212211121221222121112122111121111221121212222122211122211222121212211111111111111111111111", "positions_angstrom": [[2.664, 7.051, 7.588], [5.564, 3.476, 8.06], [6.219, 0.589, 7.09], [2.446, 10.055, 9.0], [4.602, 4.417, 11.903], [5.503, 0.259, 10.321], [6.163, 3.412, 6.559], [1.375, 8.033, 5.555], [5.746, 8.558, 11.666], [6.852, 6.646, 10.197], [0.111, 7.758, 12.383], [8.824, 4.387, 7.377], [3.109, 4.255, 12.611], [5.09, 7.07, 16.274], [7.292, 1.156, 8.202], [9.681, 10.376, 12.684], [5.41, 6.345, 6.066], [4.205, 7.226, 9.852], [6.736, 7.254, 5.756], [8.063, 10.411, 10.477], [0.376, 8.959, 7.807], [8.032, 5.595, 8.057], [9.531, 3.603, 8.617], [0.558, 3.048, 8.639], [3.46, 4.846, 8.638], [6.916, 9.828, 6.355], [5.031, 5.973, 11.884], [7.094, 2.355, 10.621], [0.179, 8.973, 6.208], [4.008, 6.889, 5.372], [3.392, 2.081, 8.66], [5.607, 4.732, 5.742], [0.859, 2.328, 11.42], [7.649, 8.38, 6.547], [3.836, 6.4, 8.515], [9.908, 4.815, 6.237], [5.872, 1.86, 6.093], [9.496, 0.214, 11.118], [5.21, 6.528, 7.664], [1.347, 7.791, 9.98], [1.537, 4.785, 12.676], [7.77, 8.082, 8.158], [5.458, 7.179, 10.893], [9.422, 6.759, 10.053], [9.162, 8.438, 5.91], [3.307, 0.58, 8.037], [8.052, 6.834, 9.121], [9.182, 1.032, 16.291], [0.611, 3.441, 12.586], [0.934, 4.253, 6.131], [5.668, 3.773, 12.937], [4.21, 3.451, 8.923], [6.937, 0.987, 9.875], [0.232, 9.753, 17.977], [1.107, 9.201, 9.208], [4.907, 10.011, 11.668], [0.987, 2.714, 5.51], [4.56, 3.621, 10.513], [1.383, 4.032, 7.66], [1.86, 5.415, 5.498], [4.829, 0.07, 7.786], [1.249, 3.14, 10.069], [5.187, 0.487, 12.962], [2.594, 0.757, 6.582], [7.766, 3.491, 6.578], [1.041, 5.609, 11.346], [0.278, 0.039, 5.702], [2.464, 6.873, 5.968], [3.383, 9.503, 11.801], [0.528, 1.597, 7.891], [0.313, 7.019, 10.961], [1.073, 1.298, 6.361], [2.891, 10.445, 16.925], [1.783, 8.236, 19.522], [8.806, 9.714, 17.26], [2.462, 8.641, 24.208], [0.992, 8.644, 22.814], [5.262, 3.873, 15.518], [8.962, 8.652, 22.607], [2.464, 1.639, 24.207], [5.187, 3.076, 17.352], [4.965, 10.286, 20.987], [0.825, 2.151, 18.509], [1.316, 10.392, 24.628], [4.181, 6.815, 20.721], [2.463, 5.137, 24.205], [10.38, 3.39, 23.092], [2.54, 0.306, 20.322], [7.717, 5.143, 24.192], [3.761, 6.89, 24.578], [5.126, 6.892, 23.102], [1.011, 1.684, 20.388], [3.76, 10.39, 24.583], [6.976, 10.169, 17.646], [6.156, 6.742, 17.499], [4.069, 4.393, 18.453], [8.963, 1.642, 22.61], [0.615, 6.568, 16.723], [0.995, 5.14, 22.809], [5.124, 10.391, 23.104], [3.6, 4.848, 20.409], [7.124, 3.152, 17.631], [1.61, 5.204, 19.427], [10.31, 6.978, 20.954], [3.709, 8.645, 22.622], [8.304, 5.279, 16.046], [5.279, 1.263, 15.911], [2.962, 2.867, 16.31], [1.274, 5.514, 14.065], [6.238, 8.642, 22.808], [5.127, 3.39, 23.101], [10.272, 5.129, 20.253], [2.572, 2.97, 20.568], [6.24, 1.64, 22.815], [8.331, 5.749, 13.417], [10.382, 6.892, 23.09], [3.575, 8.783, 20.466], [9.013, 6.895, 24.56], [6.57, 10.389, 24.626], [7.715, 8.643, 24.193], [8.966, 5.143, 22.607], [6.82, 4.877, 14.438], [1.316, 3.392, 24.628], [9.012, 10.394, 24.57], [3.712, 1.638, 22.621], [10.375, 10.477, 20.874], [8.099, 6.607, 17.601], [10.349, 3.3, 20.973], [7.718, 1.64, 24.198], [10.378, 10.394, 23.095], [3.76, 3.387, 24.577], [5.018, 10.252, 17.357], [4.152, 1.593, 20.511], [6.24, 5.143, 22.807], [6.571, 3.395, 24.623], [1.319, 6.889, 24.623], [7.87, 3.032, 14.642], [9.011, 3.393, 24.563], [10.408, 8.743, 19.958], [3.712, 5.137, 22.621], [8.678, 3.152, 16.411], [0.994, 1.642, 22.813], [6.572, 6.893, 24.621], [5.014, 3.461, 20.941], [1.002, 8.746, 15.01], [1.879, 1.223, 11.829], [8.594, 8.11, 16.106], [8.799, 8.221, 18.773], [10.035, 6.848, 14.635], [4.078, 2.172, 14.304], [3.562, 6.492, 16.602], [1.971, 4.763, 17.164], [8.992, 5.287, 18.803], [4.715, 1.472, 18.554], [1.162, 1.286, 16.526], [8.44, 4.149, 11.295], [9.852, 1.814, 11.016], [5.775, 6.474, 14.942], [2.181, 8.374, 17.169], [0.169, 3.52, 16.319], [7.516, 0.496, 14.061], [0.162, 9.951, 10.292], [4.196, 8.878, 18.606], [2.178, 0.961, 14.43], [4.821, 8.665, 16.05], [1.534, 9.773, 12.983]]}, "structure_after_r2SCAN": {"cell_angstrom": [10.5, 10.5, 30.0], "elements": "O O Si O Si O Si O O O O Si O Si O O Si O O O O O O Si O O O O Si O O O Si Si Si O O Si O O Si O Si O O Si Si O O Si O Si Si O Si Si O O O O O O O O O O O Si O O Si Si O O Hf Hf O O O Hf Hf O O O O Hf Hf O Hf O Hf Hf O O O O O O O Hf Hf O O O O O O O O O Hf Hf O O O Hf Hf O O Hf O Hf O O O O Hf O Hf Hf O Hf Hf O O O O O Hf O Hf O O O O O O O Th Th O Th O O Th Ba O O Th O Ba O O O O Th", "tags": "0000110011101101010100000011000010000101101100111010111101000110010010101112212211121221222121112122111121111221121212222122211122211222121212211111111111111111111111", "positions_angstrom": [[2.664, 7.051, 7.588], [5.564, 3.476, 8.06], [6.219, 0.589, 7.09], [2.446, 10.055, 9.0], [4.605, 4.362, 11.902], [5.478, 0.215, 10.303], [6.163, 3.412, 6.559], [1.375, 8.033, 5.555], [5.767, 8.511, 11.662], [6.85, 6.62, 10.181], [0.036, 7.651, 12.347], [8.824, 4.387, 7.377], [3.097, 4.196, 12.553], [4.981, 6.737, 16.265], [7.292, 1.156, 8.202], [9.647, 10.306, 12.679], [5.41, 6.345, 6.066], [4.206, 7.22, 9.85], [6.736, 7.254, 5.756], [8.025, 10.384, 10.477], [0.376, 8.959, 7.807], [8.032, 5.595, 8.057], [9.531, 3.603, 8.617], [0.558, 3.048, 8.639], [3.46, 4.846, 8.638], [6.916, 9.828, 6.355], [5.032, 5.916, 11.859], [7.046, 2.349, 10.571], [0.179, 8.973, 6.208], [4.008, 6.889, 5.372], [3.392, 2.081, 8.66], [5.607, 4.732, 5.742], [0.832, 2.252, 11.409], [7.649, 8.38, 6.547], [3.836, 6.4, 8.515], [9.908, 4.815, 6.237], [5.872, 1.86, 6.093], [9.456, 0.176, 11.126], [5.21, 6.528, 7.664], [1.342, 7.783, 9.98], [1.539, 4.729, 12.609], [7.77, 8.082, 8.158], [5.459, 7.135, 10.894], [9.428, 6.718, 10.008], [9.162, 8.438, 5.91], [3.307, 0.58, 8.037], [8.047, 6.828, 9.117], [9.109, 0.731, 16.358], [0.608, 3.386, 12.558], [0.934, 4.253, 6.131], [5.642, 3.676, 12.918], [4.21, 3.451, 8.923], [6.91, 0.96, 9.875], [0.175, 9.414, 17.983], [1.103, 9.2, 9.218], [4.903, 9.949, 11.654], [0.987, 2.714, 5.51], [4.561, 3.586, 10.5], [1.383, 4.032, 7.66], [1.86, 5.415, 5.498], [4.829, 0.07, 7.786], [1.248, 3.078, 10.067], [5.227, 0.404, 12.94], [2.594, 0.757, 6.582], [7.766, 3.491, 6.578], [1.052, 5.55, 11.268], [0.278, 0.039, 5.702], [2.464, 6.873, 5.968], [3.386, 9.431, 11.801], [0.528, 1.597, 7.891], [0.304, 6.961, 10.925], [1.073, 1.298, 6.361], [2.798, 10.127, 16.904], [1.722, 7.824, 19.505], [8.727, 9.377, 17.314], [2.383, 8.188, 24.173], [0.913, 8.192, 22.779], [5.236, 3.57, 15.52], [8.884, 8.2, 22.572], [2.385, 1.187, 24.172], [5.116, 2.72, 17.355], [4.903, 9.848, 20.953], [0.906, 1.852, 18.466], [1.238, 9.94, 24.593], [4.135, 6.385, 20.699], [2.384, 4.685, 24.17], [10.301, 2.938, 23.057], [2.483, -0.114, 20.276], [7.638, 4.69, 24.157], [3.682, 6.437, 24.543], [5.047, 6.439, 23.067], [0.966, 1.271, 20.342], [3.681, 9.938, 24.548], [6.871, 9.816, 17.558], [6.075, 6.428, 17.471], [3.954, 3.996, 18.447], [8.884, 1.189, 22.575], [0.569, 6.274, 16.69], [0.916, 4.687, 22.774], [5.045, 9.939, 23.07], [3.512, 4.412, 20.427], [7.04, 2.844, 17.647], [1.503, 4.787, 19.502], [10.218, 6.554, 20.931], [3.63, 8.193, 22.587], [8.242, 4.983, 16.055], [5.178, 0.964, 15.885], [2.883, 2.595, 16.25], [1.282, 5.474, 13.978], [6.16, 8.19, 22.774], [5.048, 2.938, 23.066], [10.137, 4.692, 20.288], [2.501, 2.542, 20.608], [6.162, 1.187, 22.78], [8.292, 5.523, 13.439], [10.303, 6.439, 23.056], [3.529, 8.35, 20.434], [8.935, 6.442, 24.525], [6.491, 9.937, 24.592], [7.637, 8.19, 24.158], [8.888, 4.691, 22.572], [6.796, 4.608, 14.479], [1.237, 2.939, 24.594], [8.933, 9.942, 24.535], [3.634, 1.186, 22.586], [10.324, 10.056, 20.848], [8.011, 6.272, 17.626], [10.252, 2.836, 20.934], [7.639, 1.188, 24.163], [10.299, 9.942, 23.06], [3.682, 2.934, 24.542], [4.905, 9.921, 17.314], [4.093, 1.157, 20.5], [6.162, 4.69, 22.772], [6.492, 2.942, 24.588], [1.24, 6.436, 24.588], [7.793, 2.719, 14.674], [8.932, 2.94, 24.528], [10.35, 8.322, 19.965], [3.634, 4.685, 22.586], [8.606, 2.848, 16.437], [0.916, 1.19, 22.778], [6.493, 6.441, 24.586], [4.943, 3.028, 20.907], [0.865, 8.583, 14.99], [1.815, 1.118, 11.817], [8.518, 7.807, 16.117], [8.706, 7.878, 18.784], [9.967, 6.63, 14.654], [4.042, 2.01, 14.284], [3.474, 6.139, 16.626], [1.856, 4.378, 17.256], [8.949, 4.914, 18.762], [4.665, 1.104, 18.536], [1.08, 0.958, 16.481], [8.408, 4.118, 11.274], [9.814, 1.774, 11.009], [5.67, 6.162, 14.922], [2.107, 8.046, 17.158], [0.104, 3.182, 16.283], [7.437, 0.144, 14.203], [0.112, 9.922, 10.269], [4.119, 8.518, 18.562], [2.164, 0.716, 14.398], [4.679, 8.324, 16.008], [1.478, 9.621, 12.971]]}, "run_times": ["melt and quench of 2 cells with the learned potential PET-MAD, 64 runs (166 atoms): 2,287 to 4,981 s each on 4 vCPUs (AMD EPYC, Intel Xeon).", "r²SCAN relaxation, 128 runs (166 atoms): 161 to 1,592 s each on 16 vCPUs (AMD EPYC, Intel Xeon).", "HSE06 single point, 4 runs (166 atoms): 442 to 631 s each on 16 vCPUs (AMD EPYC)."]}